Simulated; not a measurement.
{"formula": "Ca3Zn2Ga9", "space_group": "Immm", "property": "relaxed structure and formation energy", "method": {"name": "r²SCAN", "program": "dft", "known_error": "On alloys and other crystals with few anions or none in our tests, it missed measured formation enthalpies by 0.05 eV per atom and volumes by 1.5% on average. Its competing phases and elements may have used any of our builds. Put on one zero, their energies agreed within 0.13 meV per atom in nine of ten, but about one magnetic run in fifty ended in another state."}, "notes": ["A learned potential took the relaxation's first steps, and DFT finished it. No distortion of lower symmetry was looked for, except any that an order of spins or orbitals brings, so the crystal may be unstable against one.", "The hull is built from a list of measured and predicted phases of these elements, in the same method. Most of those were relaxed by a learned potential and then loosely by DFT, which in a few left the potential's cell as it was.", "The states at the Fermi level are averaged over about 0.1 eV.", "A label such as Ca1 counts that element's sites, in the structure's order.", "The formation energy is relative to fcc Ca, hcp Zn and α-Ga.", "Our list of phases has no other structure of this formula, so none was compared."], "structure": {"cell": {"a": 4.279, "b": 9.83, "c": 12.688}, "sites": [["Ca", "2a", 0, 0, 0], ["Ca", "4i", 0, 0, 0.3109], ["Zn", "4h", 0, 0.2049, 0.5], ["Ga", "2d", 0.5, 0, 0.5], ["Ga", "8l", 0, 0.2783, 0.1438], ["Ga", "8l", 0, 0.3702, 0.341]], "relaxed_in": "r²SCAN", "before_relaxation": {"source": "a calculated one from the Alexandria database", "space_group": "Immm", "cell": {"a": 4.351, "b": 10.006, "c": 12.716}, "sites": [["Ca", "2a", 0, 0, 0], ["Ca", "4i", 0, 0, 0.3108], ["Zn", "4h", 0, 0.1991, 0.5], ["Ga", "2d", 0.5, 0, 0.5], ["Ga", "8l", 0, 0.2765, 0.1432], ["Ga", "8l", 0, 0.3705, 0.3415]]}}, "values": {"formation_energy_eV_per_atom": -0.403, "energy_above_hull_meV_per_atom": 50, "cohesive_energy_eV_per_atom": 2.88, "band_gap_eV": 0.0, "states_at_fermi_level_per_eV_per_atom": 0.31, "unenhanced_sommerfeld_coefficient_mJ_per_K2_per_mol_of_atoms": 0.73, "density_g_per_cm3": 5.47, "volume_Å3_per_atom": 19.06, "magnetic_order": "none", "dimensions_of_bonding": 3, "is_polar": false, "nearest_neighbours_Å": {"Ga–Ga": 2.55, "Zn–Ga": 2.59, "Ca–Ga": 3.11}, "neighbours": {"Ca1": "12 Ga (8 at 3.21 and 4 at 3.29 Å) and 4 Zn at 3.60 Å", "Ca2": "12 Ga at 3.11 to 3.46 Å and 2 Zn at 3.13 Å", "Zn": "8 Ga (2 at 2.59, 4 at 2.82 and 2 at 2.94 Å) and 4 Ca (2 at 3.13 and 2 at 3.60 Å)", "Ga1": "4 Ga at 2.84 Å, 4 Zn at 2.94 Å and 4 Ca at 3.21 Å [cuboctahedron]", "Ga2": "4 Ga (2 at 2.60, 1 at 2.66 and 1 at 2.84 Å), 2 Zn at 2.82 Å and 4 Ca (2 at 3.11, 1 at 3.29 and 1 at 3.46 Å)", "Ga3": "4 Ga (1 at 2.55, 2 at 2.60 and 1 at 2.66 Å), 1 Zn at 2.59 Å and 4 Ca (2 at 3.15 and 2 at 3.21 Å)"}, "shortest_distances_of_other_pairs_Å": {"Ca–Ca": 3.95}, "lowest_mixture_of_other_formulas": [{"formula": "CaZnGa3", "space_group": "I-4m2", "share_of_atoms": 0.714, "formation_energy_eV_per_atom": -0.438, "structure_is_from": "Alexandria"}, {"formula": "CaGa4", "space_group": "I4/mmm", "share_of_atoms": 0.179, "formation_energy_eV_per_atom": -0.422, "structure_is_from": "the Materials Project"}, {"formula": "CaGa2", "space_group": "P6_3/mmc", "share_of_atoms": 0.107, "formation_energy_eV_per_atom": -0.601, "structure_is_from": "the Materials Project"}], "energy_above_that_mixture_meV_per_atom": 50}, "notes_on_the_results": {"notes": ["The relaxed crystal is itself among the listed phases, one from Alexandria.", "No moments survive from a start with parallel spins."]}, "run_times": {"relaxation_and_ground_state": ["The learned potential PET-MAD, first guess at the structure, which DFT may not use (14 atoms): 18 s on 4 vCPUs (AMD EPYC).", "r²SCAN single point, 2 runs (14 atoms): 15 s (135 k-points, light settings) and 18 s (40 k-points, spin-polarised) on 4 vCPUs (AMD EPYC).", "r²SCAN single point, 2 runs (14 atoms): 8 s (135 k-points, spin-polarised, light settings) and 9 s (324 k-points) on 16 vCPUs (AMD EPYC).", "r²SCAN relaxation, 2 runs (14 atoms): 13 s (135 k-points, 5 steps) and 22 s (324 k-points, 6 steps) on 16 vCPUs (AMD EPYC).", "r²SCAN single point with band energies (14 atoms, 160 k-points, bands at 135 k-points): 17 s on 16 vCPUs (AMD EPYC).", "Together these used 22 vCPU-minutes."]}}